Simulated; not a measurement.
{"formula": "Ca2Nb3Ge4", "space_group": "P2_1/c", "property": "Bader charges", "method": {"name": "r²SCAN, with Bader's analysis of the density", "program": "our DFT code", "known_error": "In our tests on over 100 crystals, our DFT code's and VASP's mean charges of an element differed by 0.01 e in the median, and by about 0.3 e at most, in perchlorates, where our DFT code's match a calculation with all the electrons."}, "notes": ["Sites are numbered by element in the order of the structure's list, and are given only where an element's atoms differ by 0.05 e or more.", "A Bader charge is not an oxidation state: in a salt it's usually smaller, and in an alloy it also counts how the atoms share the space.", "Our own script averages the atoms' charges, and gives any maximum of the density on a bond between two like atoms of a non-metal or metalloid to those atoms.", "Electrons between the atoms, as in an electride, count as an atom's unless the density has a maximum there."], "structure": {"cell": {"a": 7.21, "b": 7.203, "c": 7.029, "beta": 108.97}, "sites": [["Ca", "4e", 0.3197, 0.1653, 0.4413], ["Nb", "2a", 0, 0, 0], ["Nb", "4e", 0.2371, 0.6793, 0.2489], ["Ge", "4e", 0.012, 0.1316, 0.6353], ["Ge", "4e", 0.4124, 0.5386, 0.6315]], "relaxed_in": "r²SCAN", "starting_structure": "a calculated one from the Alexandria database"}, "values": {"mean_charges_e": {"Ca": 1.3, "Nb": 0.8, "Ge": -1.25}, "charges_of_unlike_sites_e": {"Nb1": 0.76, "Nb2": 0.82, "Ge1": -1.22, "Ge2": -1.29}, "mean_basin_volumes_Å3": {"Ca": 13.0, "Nb": 17.5, "Ge": 23.6}}, "ground_state": {"method": "r²SCAN", "program": "our DFT code", "energy_above_hull_meV_per_atom": 65, "magnetic_order": "none"}, "run_times": {"this_property": ["Our DFT code, r²SCAN single point with Bader charges (18 atoms, 280 k-points): 42 s on 16 vCPUs (Intel Xeon)."]}}